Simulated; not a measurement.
{"formula": "NbV3Ru6", "space_group": "P2_1/m", "property": "electric field gradients and quadrupole couplings", "method": {"name": "r²SCAN", "program": "dft", "known_error": "In our tests on 74 crystals, 83 quadrupole couplings of various elements lay typically 10% from the measured ones, and within 25% four times in five, though small ones can be far off."}, "notes": ["The gradients are for atoms at rest. Vzz is the tensor's principal value of largest size. A coupling is the size of eQVzz/h, for the isotope's tabulated quadrupole moment Q (Stone, IAEA, INDC(NDS)-0833, 2021). A site's number counts its element's sites in the structure's order."], "caution": "Some of these results are doubtful; see the notes after them.", "structure": {"cell": {"a": 7.781, "b": 4.083, "c": 8.863, "beta": 97.74}, "sites": [["Nb", "2e", 0.0525, 0.25, 0.3858], ["V", "2e", 0.2432, 0.25, 0.0454], ["V", "2e", 0.4422, 0.25, 0.6048], ["V", "2e", 0.6502, 0.25, 0.1776], ["Ru", "2e", 0.19, 0.25, 0.7393], ["Ru", "2e", 0.3832, 0.25, 0.3174], ["Ru", "2e", 0.5446, 0.25, 0.8969], ["Ru", "2e", 0.73, 0.25, 0.4816], ["Ru", "2e", 0.8555, 0.25, 0.7769], ["Ru", "2e", 0.9244, 0.25, 0.0782]], "relaxed_in": "r²SCAN", "starting_structure": "a calculated one from the Alexandria database"}, "values": {"sites": {"Nb": {"Vzz_1e21_V_per_m2": 2.39, "asymmetry": 0.67, "Vzz_axis": "towards a neighbouring Ru", "isotope": "93Nb", "quadrupole_coupling_size_MHz": 18.5, "highest_NQR_line_MHz": 2.96}, "V1": {"Vzz_1e21_V_per_m2": 1.31, "asymmetry": 0.19, "isotope": "51V", "quadrupole_coupling_size_MHz": 1.65, "highest_NQR_line_MHz": 0.351}, "V2": {"Vzz_1e21_V_per_m2": 1.53, "asymmetry": 0.71, "isotope": "51V", "quadrupole_coupling_size_MHz": 1.93, "highest_NQR_line_MHz": 0.391}, "V3": {"Vzz_1e21_V_per_m2": 0.68, "asymmetry": 0.43, "isotope": "51V", "quadrupole_coupling_size_MHz": 0.852, "highest_NQR_line_MHz": 0.179}, "Ru1": {"Vzz_1e21_V_per_m2": -1.83, "asymmetry": 0.08, "isotope": "101Ru", "quadrupole_coupling_size_MHz": 20.4, "highest_NQR_line_MHz": 6.11}, "Ru2": {"Vzz_1e21_V_per_m2": 3.81, "asymmetry": 0.26, "isotope": "101Ru", "quadrupole_coupling_size_MHz": 42.4, "highest_NQR_line_MHz": 12.5}, "Ru3": {"Vzz_1e21_V_per_m2": 4.62, "asymmetry": 0.7, "isotope": "101Ru", "quadrupole_coupling_size_MHz": 51.4, "highest_NQR_line_MHz": 14.3}, "Ru4": {"Vzz_1e21_V_per_m2": -3.89, "asymmetry": 0.9, "isotope": "101Ru", "quadrupole_coupling_size_MHz": 43.3, "highest_NQR_line_MHz": 11.6}, "Ru5": {"Vzz_1e21_V_per_m2": -4.21, "asymmetry": 0.52, "isotope": "101Ru", "quadrupole_coupling_size_MHz": 46.9, "highest_NQR_line_MHz": 13.4}, "Ru6": {"Vzz_1e21_V_per_m2": 6.8, "asymmetry": 0.23, "isotope": "101Ru", "quadrupole_coupling_size_MHz": 75.6, "highest_NQR_line_MHz": 22.5}}}, "ground_state": {"method": "r²SCAN", "program": "dft", "energy_above_hull_meV_per_atom": 32, "magnetic_order": "none"}, "notes_on_the_results": {"notes": ["By Löwdin's projections, Nb's d orbitals hold 4.17 electrons, and dxy + dx²−y² − (dxz + dyz)/2 − dz² is +0.01, with z along the axis of Vzz. These counts move charge from anions to cations, so they compare only between sites with like neighbours, and to about 0.03 electron. A positive imbalance makes Vzz more positive, but uneven p orbitals, which aren't counted, often outweigh it.", "At V1, V2, V3, Ru1, Ru2, Ru3, Ru4, Ru5 and Ru6, a coarser mesh of k-points may change the gradient by up to a quarter, or by 0.04 × 10²¹ V/m² where it is small.", "Where the asymmetry is near 1, Vzz's sign and axis say little."]}, "run_times": {"this_property": ["r²SCAN single point with electric field gradients, 2 runs (20 atoms): 24 s (320 k-points) and 38 s (660 k-points) on 16 vCPUs (AMD EPYC).", "r²SCAN single point (20 atoms, 320 k-points): 62 s on 16 vCPUs (Intel Xeon).", "Together these used 33 vCPU-minutes."]}}